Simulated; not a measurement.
{"formula": "Ta3NiB3", "space_group": "Cmcm", "property": "plasma frequency and Fermi velocity", "method": {"name": "r²SCAN", "program": "The DFT code and BoltzTraP2 26.3.1", "known_error": "In our tests on 28 metals, its plasma frequencies missed the measured ones by 13% in the median and were mostly too high, most of all in the magnets Fe and FeSn, at 1.7 and 2.6 times the measured."}, "notes": ["BoltzTraP2 interpolated the bands from 592 irreducible k-points. The sums over the Fermi surface are at 300 K, without spin–orbit coupling. The plasma frequency is Drude's, unscreened. All electrons are taken to have one mean free path λ, which isn't calculated. Correlations that make electrons heavier are left out."], "structure": {"cell": {"a": 3.264, "b": 8.637, "c": 10.992}, "sites": [["Ta", "4c", 0, 0.0008, 0.25], ["Ta", "8f", 0, 0.2913, 0.1041], ["Ni", "4a", 0, 0, 0], ["B", "4c", 0, 0.7081, 0.25], ["B", "8f", 0, 0.4116, 0.6058]], "relaxed_in": "r²SCAN", "starting_structure": "a calculated one, made by putting other elements into a structure from the Materials Project or the Crystallography Open Database and relaxing it with the learned potential PET-OMat"}, "values": {"plasma_frequency_eV": 3.56, "rms_fermi_velocity_1e5_m_per_s": 3.37, "resistivity_times_mean_free_path_1e-16_ohm_m2": 14.3, "lowest_plasma_frequency_eV": 3.08, "highest_plasma_frequency_eV": 4.08, "resistivity_times_mean_free_path_along_best_axis_1e-16_ohm_m2": 11.5, "resistivity_times_mean_free_path_along_worst_axis_1e-16_ohm_m2": 17.9}, "ground_state": {"method": "r²SCAN", "program": "dft", "energy_above_hull_meV_per_atom": 20, "magnetic_order": "none"}, "notes_on_the_results": {"notes": ["The plasma frequency is 4.08 eV along a, 3.46 along c and 3.08 along b, with a root mean square of 3.56. On their own k-mesh, these sums have 0.47 states per eV and atom at the Fermi level.", "The resistivity times λ is 11.5 × 10⁻¹⁶ Ω m² along a, 14.9 along c and 17.9 along b, with a harmonic mean of 14.3."]}, "run_times": {"this_property": ["r²SCAN single point with band energies, 5 runs (14 atoms, 288 k-points): from 10 s (bands at 96 k-points) to 19 s (bands at 320 k-points) on 16 vCPUs (AMD EPYC), summing to 76 s.", "BoltzTraP2, band interpolation and Boltzmann transport, 3 runs (14 atoms, 6 bands): from 3 s (96 irreducible k-points) to 4 s (592 irreducible k-points) on 4 vCPUs (AMD EPYC), summing to 11 s.", "Together these used 21 vCPU-minutes."]}}